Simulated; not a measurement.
{"formula": "MgZr2", "space_group": "R-3m", "property": "surface energy and work function", "of": {"face": "(0 1 -1 2)", "terminations": ["Mg, with Zr at 1.20 Å beneath it as cut", "Zr, with Zr at 0.33 Å beneath it as cut"]}, "method": {"name": "r²SCAN on a slab", "program": "dft", "known_error": "In our r²SCAN tests, work functions were 0.2 eV too low on average and up to 0.7 (37 faces of 16 crystals), and five elements' mean surface energies within 21% of measurement; compounds' are untested."}, "notes": ["The surface stress is rough: in our test on one face of a metal, it went from 0.8 to 1.9 N/m with the mesh and the thickness.", "The cut breaks 19.3 Zr–Zr (3.08 to 3.24 Å), 11.6 Mg–Zr (3.25 Å) and 7.7 Mg–Mg (3.24 Å) bonds per nm², for the two new faces together.", "The slab's two sides differ, so its energy and stress are their means, and any pair of numbers is in the order of the terminations.", "The slab is bare and stoichiometric. A learned potential (PET-OMat) chose its cut and starting positions, from which r²SCAN relaxed it, with its middle held. A reconstruction may have been missed, and no other thickness was tried.", "The remaining notes are on the crystal's structure and ground state.", "A real form can lie above another if it is made at high pressure or temperature. DFT can also misrank two forms, as r²SCAN puts rutile above anatase, and hcp Co above bcc."], "caution": "The crystal's structure or ground state is in some doubt; see the notes after the results.", "values": {"mean_surface_energy_J_per_m2": 1.49, "work_function_eV": [3.97, 3.65], "mean_tensile_surface_stress_averaged_over_directions_N_per_m": 0.9, "outer_atoms_move_out_from_slab_middle_A": [{"Mg": -0.07}, {"Zr": -0.3}]}, "structure": {"cell": {"a": 3.237, "c": 23.326}, "sites": [["Mg", "3a", 0, 0, 0], ["Zr", "6c", 0, 0, 0.2193]], "relaxed_in": "r²SCAN", "starting_structure": "a calculated one from the Materials Project", "slab": {"atoms": 18, "thickness_A": 16.4, "surface_cell": {"a": 3.24, "b": 8.0, "gamma": 90.0}}}, "ground_state": {"method": "r²SCAN", "program": "dft", "energy_above_hull_meV_per_atom": 57, "magnetic_order": "none"}, "notes_on_the_results": {"notes": ["Another cut of this face gives 1.49 J/m².", "The remaining notes are on the crystal's structure and ground state.", "Another structure of this formula, one built by analogy in space group I4/mmm, lies 44 meV per atom below the crystal."]}, "run_times": {"this_property": ["The learned potential PET-OMat, first guess at the structure, which DFT may not use (3 atoms): 10 s on 4 vCPUs (AMD EPYC).", "The learned potential PET-OMat, screening and relaxations of candidate slabs, 3 runs (at most 112 atoms): from 24 s (1 face) to 87 s (13 faces) on 16 vCPUs (AMD EPYC), summing to 2.4 min.", "r²SCAN relaxation in a fixed cell, 5 runs (cell with vacuum): from 17 s (6 atoms, 144 k-points, 6 steps) to 69 s (36 atoms, 36 k-points, 6 steps) on 16 vCPUs (AMD EPYC), summing to 2.7 min.", "r²SCAN single point, 4 runs: from 26 s (6 atoms, 289 k-points, cell with vacuum) to 69 s (6 atoms, 1,632 k-points) on 4 vCPUs (AMD EPYC), summing to 2.8 min.", "r²SCAN single point, 5 runs: from 12 s (12 atoms, 170 k-points, cell with vacuum) to 52 s (36 atoms, 68 k-points, cell with vacuum) on 16 vCPUs (AMD EPYC), summing to 2.3 min.", "r²SCAN single point (3 atoms, 2,601 k-points): 12 s on 4 vCPUs (AMD EPYC 9R45).", "Together these used 2.2 vCPU-hours.", "These runs were for 5 cuts of its faces together."]}}